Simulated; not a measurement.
{"material": "amorphous SiO₂/largely crystalline HfO₂ with an oxide layer of 50% Nd and 50% P", "family": "dipole layers between amorphous silica and largely crystalline hafnia", "design": {"dopant": "Nd", "codopant": "P", "share": 50}, "added_cations_1e14_per_cm2": {"Nd": 3.63, "P": 3.63}, "method": "Learned potentials made this structure. NEP89 quenched the two films, and PET-MAD relaxed them, and then, with every mass set to 25 u, melted the middle of the stack at 5000 K, held it at 3200 K for 4.5 ps, cooled it to 1400 K in 9 ps and then to 100 K, and relaxed it. r²SCAN in our DFT code at 500 eV (PAW, Γ point, dipole correction) then relaxed it for up to 12 steps, towards 0.12 eV/Å. Atoms tagged 0 stayed where the potentials put them, and those tagged 2 moved as one body. The undoped stacks' and crystalline oxides' values were calculated beforehand in our DFT code, with the same PAW files. A threshold shift is the vacuum step of a blank, which is the same stack with a layer of HfO₂, less this stack's. The learned potential is poor for open 4f shells, so it melted La in place of Nd, and only the DFT relaxation tells the two apart. There Nd is trivalent, with its 4f electrons held in the core, so their levels are left out of the gap. In trials with P alone, no chain of bonds joined the silica to the hafnia in 3 of 16 cells. The shift of such a cell is that of two separate faces with the oxide between them, and not of a bonded gate stack.", "check_against_measurements": "This method missed its check: for six elements, differences between mean shifts were 0.32 V off, where 0.25 was allowed and predicting no change gives 0.44. That supports a large change's direction, and not its size. The other quantities are unchecked. No measured shift was compared for Nd. No measured shift was compared for P.", "limits": "There is no silicon channel, gate metal or fixed charge, and the layer was put at the interface by hand. The potentials have no explicit long-range electrostatics. PET-MAD's energies favour large dipoles more than r²SCAN's do, so it probably exaggerates differences between layers. The slab's free faces can set its gap. The melt's height is fixed by an assumed volume for each oxide, which the added thickness mostly repeats.", "note": "This is one small glass. Its step scatters from glass to glass by 0.6 to 1.2 V, depending on the layer, so only the mean of many is a prediction. A state's shares are as our DFT code divides it among the atoms, and another division would give other shares.", "caution": "Some of these results are doubtful; see the notes after them.", "zero_of_the_shifts": "The blank only adds HfO₂ to HfO₂, which should shift nothing, yet its vacuum step lies 0.26 ± 0.05 V from that of the stack with no layer, for an unknown cause. So the zero of these shifts is unsure by about that much, and those from the blank were mostly more negative than the measured ones.", "threshold_shift_of_all_cells_V": {"mean": -0.519, "standard_error": 0.081, "cells": 128, "mean_from_the_stack_with_no_layer": -0.254}, "r2SCAN": {"vacuum_step_hafnia_less_silica_eV": -0.804, "slab_gap_eV": 4.196, "highest_filled_state_shares": {"O": 0.95, "Si": 0.0, "Hf": 0.05, "P": 0.0, "Nd": 0.0}, "lowest_empty_state_shares": {"O": 0.38, "Si": 0.0, "Hf": 0.61, "P": 0.0, "Nd": 0.0}, "threshold_shift_V": -0.74, "largest_force_left_eV_per_angstrom": 0.078, "dopants": {"Nd": {"effective_coordination_number": 5.0, "oxygen_bond_angstrom": 2.385, "share_of_its_oxygens_on_Si": 0.53, "share_of_its_oxygens_on_Hf": 0.41}, "P": {"effective_coordination_number": 3.96, "oxygen_bond_angstrom": 1.537, "share_of_its_oxygens_on_Si": 0.06, "share_of_its_oxygens_on_Hf": 0.69}}, "Si_O_Si_bridges": 43, "oxygens_on_one_Si": 10, "O_O_bonds": 0}, "structure_from_the_learned_potentials": {"cell_angstrom": [10.5, 10.5, 30.0], "elements": "O Si Si Si O O O Si O O O O O O O Si O O Si Si O O Si O O Si O O Si O Si O Si O Si O O O Si O O O O O Si Si O O O Si O O O O Si O O Si O O O O O Si O Si O Si Si Si O O O O O Hf O Hf O O Hf Hf Hf Hf Hf O O O Hf O O O O Hf O Hf O O O O O O O O O O O O O Hf O Hf Hf O Hf Hf O O O O Hf Hf O O O Hf O O Hf O Hf Hf Hf O O O Hf O O O O Hf O O O P O O O O O O O O Nd O P Nd O P O P O O O Nd Nd O", "tags": "111010100110101011000100100011101000011111101111011010101000010100111010111121111111212121222221221212221222122122211111211122211122221122122121111111111111111111111111", "positions_angstrom": [[2.566, 7.704, 11.643], [6.33, 9.381, 10.483], [3.865, 8.548, 12.037], [6.634, 8.382, 7.515], [5.507, 1.088, 12.945], [3.826, 2.789, 8.83], [7.65, 9.362, 11.445], [9.465, 2.589, 8.283], [0.504, 2.255, 7.819], [8.681, 7.632, 13.242], [4.047, 8.266, 13.625], [0.215, 10.23, 7.776], [5.214, 8.373, 11.1], [9.564, 5.928, 6.096], [5.652, 0.367, 10.486], [0.152, 10.073, 6.141], [1.91, 3.807, 10.309], [8.027, 4.137, 10.857], [8.408, 1.641, 5.846], [4.251, 2.934, 7.29], [5.741, 6.997, 7.517], [3.529, 10.162, 11.929], [5.97, 5.375, 7.438], [7.142, 5.053, 6.374], [8.218, 6.504, 9.876], [5.689, 0.572, 6.108], [8.088, 7.968, 6.972], [10.138, 7.206, 8.406], [8.929, 2.906, 11.309], [1.957, 4.857, 12.705], [7.182, 5.32, 10.208], [8.391, 1.663, 7.481], [2.794, 2.49, 10.039], [6.766, 9.087, 8.957], [2.854, 0.858, 6.154], [1.548, 0.157, 5.482], [4.211, 0.313, 5.438], [1.695, 1.257, 9.895], [9.806, 6.854, 9.945], [5.202, 5.76, 13.907], [6.234, 5.833, 11.421], [9.973, 9.82, 12.846], [0.207, 5.708, 10.677], [4.683, 4.481, 6.991], [8.985, 8.755, 12.104], [6.317, 5.179, 12.906], [7.766, 5.239, 13.604], [9.311, 2.212, 9.876], [3.076, 2.492, 6.229], [6.607, 2.274, 13.269], [10.327, 3.446, 11.997], [6.43, 4.784, 8.874], [9.939, 8.132, 10.94], [9.149, 4.119, 7.886], [8.799, 6.326, 14.252], [2.651, 0.53, 7.764], [2.963, 2.726, 14.485], [9.586, 7.378, 6.872], [9.504, 0.503, 5.448], [8.792, 3.213, 5.447], [6.974, 1.133, 5.257], [3.759, 2.161, 11.287], [6.045, 9.573, 6.602], [4.588, 0.824, 11.632], [5.433, 1.809, 7.145], [8.686, 4.574, 6.392], [10.404, 1.373, 14.562], [9.964, 10.374, 14.402], [0.998, 4.498, 11.437], [1.196, 0.878, 8.398], [8.031, 2.108, 12.422], [10.424, 8.464, 5.975], [8.605, 2.887, 21.132], [9.418, 3.723, 16.705], [1.387, 10.255, 20.622], [1.505, 9.3, 17.073], [10.183, 1.33, 22.927], [3.224, 3.787, 20.585], [4.818, 7.823, 21.007], [8.001, 5.302, 20.843], [6.732, 3.528, 20.52], [9.837, 4.591, 20.732], [8.11, 10.449, 18.617], [9.004, 7.194, 17.65], [6.683, 5.109, 24.316], [10.025, 6.146, 19.224], [4.934, 9.061, 24.68], [5.468, 5.129, 20.261], [4.934, 7.693, 23.21], [5.85, 3.628, 12.706], [3.179, 3.859, 22.73], [6.683, 6.577, 22.921], [10.186, 3.858, 22.733], [10.182, 5.108, 24.319], [3.181, 1.33, 22.925], [10.124, 8.95, 20.686], [4.93, 3.812, 24.681], [1.436, 9.058, 24.682], [2.701, 6.123, 14.956], [10.182, 6.578, 22.926], [8.056, 9.037, 16.9], [1.435, 3.811, 24.693], [1.432, 1.001, 24.742], [8.433, 1.004, 24.741], [4.9, 2.737, 21.123], [8.429, 6.256, 24.74], [6.69, 3.857, 22.733], [4.934, 1.002, 24.734], [2.584, 8.437, 18.771], [4.933, 2.443, 23.209], [6.69, 9.106, 22.727], [3.162, 9.099, 20.606], [1.432, 7.693, 23.207], [1.432, 6.254, 24.74], [8.434, 7.695, 23.208], [0.55, 1.316, 19.637], [9.363, 0.308, 20.28], [1.667, 5.106, 20.389], [1.363, 7.741, 20.954], [1.67, 2.504, 20.93], [10.183, 10.355, 24.313], [1.529, 6.637, 19.033], [8.325, 10.227, 14.723], [10.28, 3.406, 19.097], [3.185, 6.578, 22.925], [6.685, 10.358, 24.312], [10.185, 9.107, 22.726], [4.213, 4.259, 16.263], [6.617, 6.808, 20.409], [8.422, 7.916, 21.101], [1.432, 2.446, 23.216], [8.435, 2.447, 23.214], [3.182, 10.354, 24.312], [8.438, 3.812, 24.691], [0.654, 7.406, 17.29], [3.144, 9.342, 16.071], [3.182, 5.107, 24.317], [6.686, 1.329, 22.922], [7.267, 6.955, 18.582], [4.935, 6.255, 24.743], [8.436, 9.061, 24.683], [3.535, 4.567, 14.13], [3.182, 9.106, 22.725], [1.761, 3.931, 16.836], [6.586, 1.406, 19.574], [7.369, 10.014, 15.917], [8.452, 6.657, 15.783], [6.538, 2.297, 14.846], [4.364, 0.172, 20.269], [9.273, 1.576, 18.072], [3.067, 5.828, 17.893], [9.572, 8.917, 18.711], [10.292, 5.75, 14.126], [6.017, 9.569, 15.399], [1.436, 7.447, 13.57], [6.242, 9.641, 18.963], [9.102, 3.13, 18.039], [4.563, 7.569, 15.665], [0.348, 9.334, 15.285], [5.408, 0.448, 19.176], [4.681, 0.902, 17.931], [3.118, 4.36, 17.359], [7.793, 3.627, 18.621], [7.219, 0.732, 16.824], [1.29, 0.545, 17.994], [4.591, 1.316, 15.646], [0.484, 3.475, 14.896], [3.484, 3.48, 18.588]]}, "structure_after_r2SCAN": {"cell_angstrom": [10.5, 10.5, 30.0], "elements": "O Si Si Si O O O Si O O O O O O O Si O O Si Si O O Si O O Si O O Si O Si O Si O Si O O O Si O O O O O Si Si O O O Si O O O O Si O O Si O O O O O Si O Si O Si Si Si O O O O O Hf O Hf O O Hf Hf Hf Hf Hf O O O Hf O O O O Hf O Hf O O O O O O O O O O O O O Hf O Hf Hf O Hf Hf O O O O Hf Hf O O O Hf O O Hf O Hf Hf Hf O O O Hf O O O O Hf O O O P O O O O O O O O Nd O P Nd O P O P O O O Nd Nd O", "tags": "111010100110101011000100100011101000011111101111011010101000010100111010111121111111212121222221221212221222122122211111211122211122221122122121111111111111111111111111", "positions_angstrom": [[2.425, 7.818, 11.427], [6.257, 9.446, 10.442], [3.708, 8.657, 11.863], [6.634, 8.382, 7.515], [5.445, 1.185, 12.862], [3.826, 2.789, 8.83], [7.546, 9.429, 11.436], [9.465, 2.589, 8.283], [0.504, 2.255, 7.819], [8.729, 7.762, 13.171], [3.811, 8.39, 13.456], [0.215, 10.23, 7.776], [5.104, 8.456, 11.008], [9.564, 5.928, 6.096], [5.602, 0.446, 10.403], [0.152, 10.073, 6.141], [1.843, 3.869, 10.235], [8.029, 4.209, 10.834], [8.408, 1.641, 5.846], [4.251, 2.934, 7.29], [5.741, 6.997, 7.517], [3.442, 10.279, 11.778], [5.97, 5.375, 7.438], [7.142, 5.053, 6.374], [8.192, 6.55, 9.818], [5.689, 0.572, 6.108], [8.088, 7.968, 6.972], [10.138, 7.206, 8.406], [8.897, 2.96, 11.293], [1.933, 4.886, 12.661], [7.172, 5.37, 10.176], [8.391, 1.663, 7.481], [2.748, 2.555, 10.014], [6.766, 9.087, 8.957], [2.854, 0.858, 6.154], [1.548, 0.157, 5.482], [4.211, 0.313, 5.438], [1.683, 1.293, 9.887], [9.769, 6.906, 9.933], [5.217, 5.962, 13.826], [6.182, 5.923, 11.327], [9.926, 10.007, 12.631], [0.162, 5.787, 10.708], [4.683, 4.481, 6.991], [8.941, 8.878, 12.007], [6.284, 5.31, 12.823], [7.764, 5.342, 13.44], [9.29, 2.238, 9.876], [3.076, 2.492, 6.229], [6.514, 2.4, 13.205], [10.301, 3.494, 11.977], [6.43, 4.784, 8.874], [9.868, 8.234, 10.843], [9.149, 4.119, 7.886], [8.795, 6.408, 14.116], [2.651, 0.53, 7.764], [2.986, 2.859, 14.467], [9.586, 7.378, 6.872], [9.504, 0.503, 5.448], [8.792, 3.213, 5.447], [6.974, 1.133, 5.257], [3.715, 2.278, 11.271], [6.045, 9.573, 6.602], [4.536, 0.918, 11.544], [5.433, 1.809, 7.145], [8.686, 4.574, 6.392], [10.466, 1.518, 14.368], [9.981, 10.541, 14.185], [0.962, 4.548, 11.403], [1.196, 0.878, 8.398], [7.943, 2.202, 12.382], [10.424, 8.464, 5.975], [8.504, 3.084, 20.852], [9.366, 3.845, 16.396], [1.283, 10.473, 20.344], [1.489, 9.496, 16.836], [10.073, 1.561, 22.668], [3.077, 3.961, 20.351], [4.705, 8.04, 20.756], [7.925, 5.51, 20.582], [6.634, 3.751, 20.234], [9.746, 4.764, 20.457], [7.998, 10.604, 18.364], [8.933, 7.35, 17.452], [6.573, 5.34, 24.057], [9.945, 6.324, 18.983], [4.824, 9.292, 24.421], [5.414, 5.358, 19.964], [4.824, 7.924, 22.951], [5.75, 3.77, 12.658], [3.068, 4.09, 22.471], [6.573, 6.808, 22.662], [10.076, 4.089, 22.474], [10.072, 5.338, 24.06], [3.071, 1.56, 22.666], [10.024, 9.171, 20.44], [4.82, 4.043, 24.421], [1.325, 9.289, 24.423], [2.696, 6.294, 14.778], [10.072, 6.808, 22.666], [8.049, 9.18, 16.634], [1.325, 4.042, 24.433], [1.322, 1.231, 24.483], [8.323, 1.235, 24.482], [4.793, 2.98, 20.862], [8.319, 6.487, 24.48], [6.58, 4.087, 22.474], [4.824, 1.233, 24.475], [2.502, 8.663, 18.535], [4.823, 2.674, 22.95], [6.58, 9.337, 22.468], [3.078, 9.32, 20.363], [1.322, 7.923, 22.948], [1.322, 6.485, 24.48], [8.323, 7.926, 22.949], [0.422, 1.503, 19.362], [9.245, 0.511, 20.024], [1.554, 5.31, 20.15], [1.273, 7.96, 20.705], [1.517, 2.71, 20.675], [10.073, 10.586, 24.054], [1.445, 6.858, 18.809], [8.336, 10.442, 14.528], [10.176, 3.574, 18.795], [3.074, 6.809, 22.666], [6.575, 10.589, 24.053], [10.075, 9.338, 22.467], [4.209, 4.58, 16.122], [6.529, 7.023, 20.169], [8.323, 8.136, 20.851], [1.322, 2.676, 22.957], [8.325, 2.678, 22.955], [3.072, 10.585, 24.052], [8.328, 4.043, 24.432], [0.59, 7.624, 17.072], [3.188, 9.583, 15.911], [3.072, 5.338, 24.058], [6.576, 1.56, 22.663], [7.175, 7.188, 18.346], [4.824, 6.486, 24.483], [8.326, 9.292, 24.424], [3.584, 4.685, 14.07], [3.072, 9.337, 22.466], [1.724, 4.27, 16.625], [6.478, 1.633, 19.311], [7.329, 10.115, 15.647], [8.396, 6.728, 15.627], [6.406, 2.45, 14.768], [4.276, 0.401, 20.067], [9.112, 1.739, 17.788], [3.05, 6.096, 17.738], [9.465, 9.1, 18.487], [10.281, 5.821, 13.989], [6.034, 9.582, 15.065], [1.38, 7.513, 13.406], [6.118, 9.855, 18.738], [8.999, 3.299, 17.738], [4.487, 7.716, 15.443], [0.382, 9.451, 15.001], [5.298, 0.676, 18.954], [4.539, 1.124, 17.73], [3.083, 4.64, 17.177], [7.71, 3.848, 18.315], [7.029, 0.793, 16.568], [1.156, 0.736, 17.706], [4.524, 1.296, 15.459], [0.528, 3.613, 14.74], [3.404, 3.71, 18.367]]}, "notes_on_the_results": {"known_limit": "Where our DFT code holds a lanthanide's 4f shell in the core, it uses pslibrary's PAW files with an added f projector. That projector was set by agreement with VASP, so a repeat in VASP isn't wholly independent. "}, "run_times": ["melt and quench of 2 cells with the learned potential PET-MAD, 64 runs (168 atoms): 2,090 to 5,038 s each on 4 vCPUs (AMD EPYC, Intel Xeon).", "r²SCAN relaxation in our DFT code, 128 runs (168 atoms): 156 to 801 s each on 16 vCPUs (AMD EPYC, Intel Xeon).", "HSE06 single point in our DFT code, 4 runs (168 atoms): 459 to 855 s each on 16 vCPUs (AMD EPYC, Intel Xeon)."]}